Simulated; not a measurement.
{"formula": "CuCrSbO6", "space_group": "P4_2nm", "property": "magnetic ground state among collinear orders", "method": {"name": "r²SCAN+U (U = 3 eV on Cu and 1 eV on Cr)", "program": "dft", "known_error": "On oxides and halides with a U in our tests, it told rightly whether a magnet has a net moment or is an antiferromagnet in 158 of 184, missed measured ordered moments by 0.3 μB on average, and gave an order to 10 of 11 that really have none. Its competing phases and elements may have used any of our builds. Put on one zero, their energies agreed within 0.13 meV per atom in nine of ten, but about one magnetic run in fifty ended in another state."}, "notes": ["The moments are spins alone, and a site's is that within a sphere whose radius is about 0.4 of its atom's shortest bond.", "A label such as O1 counts that element's sites, in the structure's order.", "The values with spin–orbit coupling rest on a further run, with no atom moved and the spins started along c. All the others leave it out.", "In our tests on ten oxides and oxychlorides of divalent Cu, the gap in r²SCAN with a U missed measured ones by 0.4 eV on average, and was from 1.0 too narrow to 0.4 too wide."], "caution": "Some of these results are doubtful; see the notes after them.", "structure": {"cell": {"a": 4.513, "c": 9.052}, "sites": [["Cu", "2a", 0, 0, 0], ["Cr", "2a", 0, 0, 0.3329], ["Sb", "2a", 0, 0, 0.6654], ["O", "4c", 0.1921, 0.1921, 0.1711], ["O", "4c", 0.1934, 0.1934, 0.4949], ["O", "4c", 0.2044, 0.2044, 0.8315]], "relaxed_in": "r²SCAN+U (U = 3 eV on Cu and 1 eV on Cr)", "starting_structure": "a calculated one from the Alexandria database"}, "values": {"magnetic_order": "ferrimagnetic", "kind_of_order_is_decided_in_this_method": true, "net_moment_μB_per_formula_unit": 0.0, "site_moments_μB": {"Cu": 1.03, "Cr": -1.69, "O1": 0.15, "O2": 0.14, "O3": 0.21}, "with_spin_orbit": {"sizes_of_spin_moments_μB": {"Cu": 1.03, "Cr": 1.68, "O": 0.17}}, "without_it_on_the_same_k_points": {"sizes_of_spin_moments_μB": {"Cu": 1.03, "Cr": 1.69, "O": 0.17}}, "list_of_orders": [{"order": "the ground state's order (spins opposed in all of the Cr–Cu pairs at 3.00 Å, all at 3.54 Å and none of the Cu–Cu pairs at 4.52 Å)", "energy_meV_per_magnetic_atom": -89}, {"order": "spins opposed in all of the Cr–Cu pairs at 3.00 Å, half at 3.54 Å and all of the Cu–Cu pairs at 4.52 Å", "energy_meV_per_magnetic_atom": -76}, {"order": "spins opposed in all of the Cr–Cu pairs at 3.00 Å, half at 3.54 Å and half of the Cu–Cu pairs at 4.52 Å", "energy_meV_per_magnetic_atom": -76}, {"order": "parallel spins", "energy_meV_per_magnetic_atom": 0}]}, "ground_state": {"method": "r²SCAN+U", "program": "dft", "energy_above_hull_meV_per_atom": 99}, "notes_on_the_results": {"notes": ["By their coarse meshes of k-points, the list's energies can be several meV off.", "Spins are opposed in all of the Cr–Cu pairs at 3.01 Å and in all at 3.53 Å.", "This is the lowest state found from 21 collinear starts. The list's distances and energies, per Cu or Cr atom, are from rougher runs with fewer k-points, on the structure relaxed from parallel spins. With the two compared states relaxed and with the full k-points, this state lies 93 meV per Cu or Cr atom below parallel spins. The list leaves out further states, from −57 up.", "The electrons with a U may settle in several states, and this is the lowest that a search found in this cell."]}}